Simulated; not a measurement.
{"material": "amorphous SiO₂/largely crystalline HfO₂ with an oxide layer of 50% Ba and 50% Po", "family": "dipole layers between amorphous silica and largely crystalline hafnia", "design": {"dopant": "Ba", "codopant": "Po", "share": 50}, "added_cations_1e14_per_cm2": {"Ba": 3.63, "Po": 3.63}, "method": "Learned potentials made this structure. NEP89 quenched the two films, and PET-MAD relaxed them, and then, with every mass set to 25 u, melted the middle of the stack at 5000 K, held it at 3200 K for 4.5 ps, cooled it to 1400 K in 9 ps and then to 100 K, and relaxed it. r²SCAN at 500 eV (PAW, Γ point, dipole correction) then relaxed it for up to 12 steps, towards 0.12 eV/Å. Atoms tagged 0 stayed where the potentials put them, and those tagged 2 moved as one body. The undoped stacks' and crystalline oxides' values were calculated beforehand in the DFT code, with the same PAW files. A threshold shift is the vacuum step of a blank, which is the same stack with a layer of HfO₂, less this stack's.", "check_against_measurements": "This method missed its check: for six elements, differences between mean shifts were 0.32 V off, where 0.25 was allowed and predicting no change gives 0.44. That supports a large change's direction, and not its size. The other quantities are unchecked. No measured shift was compared for Ba. No measured shift was compared for Po.", "limits": "There is no silicon channel, gate metal or fixed charge, and the layer was put at the interface by hand. The potentials have no explicit long-range electrostatics. PET-MAD's energies favour large dipoles more than r²SCAN's do, so it probably exaggerates differences between layers. The slab's free faces can set its gap. The melt's height is fixed by an assumed volume for each oxide, which the added thickness mostly repeats.", "note": "This is one small glass. Its step scatters from glass to glass by 0.6 to 1.2 V, depending on the layer, so only the mean of many is a prediction. A state's shares are as the DFT code divides it among the atoms, and another division would give other shares.", "zero_of_the_shifts": "The blank only adds HfO₂ to HfO₂, which should shift nothing, yet its vacuum step lies 0.26 ± 0.05 V from that of the stack with no layer, for an unknown cause. So the zero of these shifts is unsure by about that much, and those from the blank were mostly more negative than the measured ones.", "threshold_shift_of_all_cells_V": {"mean": -1.152, "standard_error": 0.073, "cells": 127, "mean_from_the_stack_with_no_layer": -0.888}, "r2SCAN": {"vacuum_step_hafnia_less_silica_eV": 0.084, "slab_gap_eV": 2.968, "highest_filled_state_shares": {"O": 0.96, "Si": 0.0, "Hf": 0.04, "Ba": 0.0, "Po": 0.0}, "lowest_empty_state_shares": {"O": 0.51, "Si": 0.0, "Hf": 0.02, "Ba": 0.03, "Po": 0.44}, "threshold_shift_V": -1.255, "largest_force_left_eV_per_angstrom": 0.098, "dopants": {"Ba": {"effective_coordination_number": 6.3, "oxygen_bond_angstrom": 2.775, "share_of_its_oxygens_on_Si": 0.18, "share_of_its_oxygens_on_Hf": 0.77}, "Po": {"effective_coordination_number": 3.42, "oxygen_bond_angstrom": 2.063, "share_of_its_oxygens_on_Si": 0.0, "share_of_its_oxygens_on_Hf": 0.85}}, "Si_O_Si_bridges": 46, "oxygens_on_one_Si": 4, "O_O_bonds": 0}, "structure_from_the_learned_potentials": {"cell_angstrom": [10.5, 10.5, 30.0], "elements": "O O O O O Si Si O O O O O O O Si O O Si O O O Si Si Si Si O O Si O O O Si O Si O O O O O O O Si O O O Si O Si O O Si Si O O Si O Si O O Si Si O O O Si O Si O O Si O Si Hf Hf Hf Hf Hf O O O O Hf O O Hf O Hf Hf Hf O O O O Hf O Hf O O O O O O O O O O O O O O O Hf Hf O Hf O Hf O O O Hf O Hf O O O O Hf O Hf O Hf Hf Hf O O O O O O O O O Hf Ba O O O Po O O Ba O O Po O O O O O Po Ba Po Ba", "tags": "11101111001111100001111010001011000001101101100001000001001011000110000121212121212221212211122211122221221121121221221211112211111121221221221111111111111111111111", "positions_angstrom": [[0.856, 7.873, 14.693], [2.621, 7.26, 10.401], [1.975, 4.481, 10.249], [6.349, 4.383, 5.918], [6.901, 9.008, 9.396], [3.376, 6.843, 11.764], [1.834, 4.219, 11.852], [3.953, 0.052, 16.202], [3.03, 7.819, 6.27], [0.044, 4.913, 8.648], [10.378, 0.209, 10.22], [8.173, 3.121, 12.419], [8.151, 10.283, 11.474], [7.242, 5.093, 11.356], [2.965, 9.739, 12.382], [4.617, 9.996, 6.438], [5.6, 1.878, 5.924], [1.66, 4.864, 8.705], [2.139, 3.711, 7.672], [2.592, 5.579, 12.476], [7.244, 7.71, 11.582], [7.698, 3.575, 10.947], [2.459, 8.693, 9.594], [7.954, 4.515, 6.182], [6.422, 6.41, 10.99], [3.749, 8.804, 8.619], [10.024, 2.492, 7.604], [2.183, 3.877, 6.051], [6.567, 2.85, 10.087], [4.959, 3.397, 7.997], [0.899, 10.473, 19.593], [9.686, 2.973, 13.039], [3.728, 3.622, 5.621], [8.817, 10.15, 6.318], [9.662, 0.844, 5.586], [1.021, 2.878, 5.456], [1.15, 9.013, 8.617], [5.168, 2.823, 12.613], [6.33, 6.453, 9.394], [2.187, 6.271, 8.109], [0.332, 4.096, 12.542], [4.054, 2.083, 11.808], [5.723, 0.973, 8.397], [9.344, 8.431, 9.998], [2.361, 9.708, 10.863], [6.803, 7.678, 8.469], [1.872, 5.429, 5.643], [10.202, 9.527, 9.101], [5.679, 7.827, 7.3], [4.023, 0.482, 12.268], [5.149, 3.364, 6.37], [10.038, 2.383, 5.976], [9.385, 9.998, 7.819], [8.171, 4.303, 7.797], [5.798, 0.552, 6.815], [4.106, 2.106, 10.176], [9.48, 3.697, 8.546], [8.848, 3.365, 5.436], [9.409, 0.567, 16.047], [4.233, 8.568, 7.105], [7.919, 8.904, 10.663], [9.052, 3.374, 10.06], [7.244, 10.468, 6.435], [8.555, 5.945, 5.665], [9.135, 7.288, 6.385], [2.592, 2.825, 12.197], [5.339, 2.339, 9.171], [8.223, 7.359, 7.744], [0.26, 7.228, 6.562], [1.817, 6.752, 6.598], [8.934, 8.699, 5.583], [9.782, 0.145, 11.752], [0.962, 1.32, 24.128], [9.938, 4.914, 20.349], [3.557, 3.071, 23.043], [8.282, 8.464, 20.1], [8.805, 6.57, 23.02], [3.661, 2.991, 20.87], [2.44, 4.819, 22.747], [6.682, 0.411, 15.138], [7.685, 4.821, 22.735], [0.325, 9.967, 14.871], [4.927, 3.075, 24.516], [7.37, 10.065, 24.553], [6.222, 1.319, 24.139], [7.31, 1.48, 17.545], [3.558, 6.572, 23.04], [7.727, 2.791, 19.103], [8.803, 10.07, 23.019], [2.114, 3.068, 24.564], [9.635, 1.642, 18.697], [5.258, 9.914, 19.052], [6.354, 4.123, 18.566], [6.222, 4.82, 24.136], [10.172, 3.07, 24.495], [0.966, 4.818, 24.13], [2.179, 10.064, 13.749], [1.297, 1.354, 15.371], [8.89, 10.154, 20.913], [4.967, 1.327, 22.558], [4.967, 8.321, 22.556], [7.371, 6.57, 24.551], [2.112, 6.571, 24.557], [3.733, 10.085, 20.985], [7.686, 8.32, 22.732], [10.214, 1.324, 22.538], [8.974, 3.042, 20.88], [3.335, 3.221, 15.914], [10.215, 8.324, 22.54], [9.37, 2.987, 14.617], [6.366, 3.248, 15.834], [6.223, 8.318, 24.135], [4.78, 3.887, 17.309], [7.37, 3.072, 24.553], [0.966, 8.321, 24.127], [3.652, 6.535, 20.9], [3.555, 10.074, 23.039], [4.926, 10.074, 24.511], [8.115, 9.261, 18.247], [2.111, 10.071, 24.56], [9.868, 10.191, 17.907], [6.43, 7.697, 19.933], [4.7, 1.319, 20.213], [8.888, 6.582, 20.858], [10.173, 6.572, 24.494], [4.926, 6.572, 24.516], [1.018, 3.37, 20.229], [5.674, 0.191, 17.324], [9.094, 4.432, 18.64], [4.623, 8.333, 20.319], [6.554, 1.777, 20.295], [2.757, 4.736, 20.262], [8.803, 3.071, 23.02], [0.056, 1.59, 20.475], [2.439, 1.323, 22.745], [10.214, 4.819, 22.542], [0.807, 9.447, 16.757], [2.441, 8.324, 22.747], [4.965, 4.825, 22.557], [8.893, 8.712, 15.013], [10.17, 10.076, 24.493], [7.686, 1.32, 22.742], [10.144, 8.231, 19.018], [7.822, 1.909, 15.626], [0.705, 3.616, 16.88], [7.336, 6.718, 14.652], [4.927, 6.315, 11.612], [10.23, 9.581, 12.839], [6.846, 8.786, 14.575], [2.947, 8.211, 18.951], [9.82, 5.788, 16.053], [3.017, 7.876, 16.38], [3.564, 8.204, 12.652], [4.89, 5.66, 16.472], [3.24, 1.446, 14.885], [5.949, 8.681, 16.374], [3.142, 4.508, 18.412], [10.169, 1.564, 12.428], [4.645, 1.816, 18.217], [1.107, 6.015, 20.013], [9.66, 6.786, 14.374], [7.335, 6.326, 17.434], [1.302, 8.334, 20.183], [5.488, 4.804, 14.051]]}, "structure_after_r2SCAN": {"cell_angstrom": [10.5, 10.5, 30.0], "elements": "O O O O O Si Si O O O O O O O Si O O Si O O O Si Si Si Si O O Si O O O Si O Si O O O O O O O Si O O O Si O Si O O Si Si O O Si O Si O O Si Si O O O Si O Si O O Si O Si Hf Hf Hf Hf Hf O O O O Hf O O Hf O Hf Hf Hf O O O O Hf O Hf O O O O O O O O O O O O O O O Hf Hf O Hf O Hf O O O Hf O Hf O O O O Hf O Hf O Hf Hf Hf O O O O O O O O O Hf Ba O O O Po O O Ba O O Po O O O O O Po Ba Po Ba", "tags": "11101111001111100001111010001011000001101101100001000001001011000110000121212121212221212211122211122221221121121221221211112211111121221221221111111111111111111111", "positions_angstrom": [[1.393, 7.846, 14.611], [2.618, 7.286, 10.41], [2.043, 4.479, 10.224], [6.349, 4.383, 5.918], [6.916, 8.991, 9.419], [3.436, 6.865, 11.744], [1.943, 4.229, 11.83], [4.4, -0.049, 16.216], [3.03, 7.819, 6.27], [0.044, 4.913, 8.648], [10.394, 0.162, 10.252], [8.284, 3.118, 12.432], [8.22, 10.182, 11.547], [7.262, 5.031, 11.311], [3.156, 9.801, 12.285], [4.617, 9.996, 6.438], [5.6, 1.878, 5.924], [1.66, 4.864, 8.705], [2.139, 3.711, 7.672], [2.614, 5.626, 12.453], [7.284, 7.63, 11.559], [7.743, 3.515, 10.959], [2.464, 8.709, 9.591], [7.954, 4.515, 6.182], [6.443, 6.352, 10.957], [3.749, 8.804, 8.619], [10.024, 2.492, 7.604], [2.183, 3.877, 6.051], [6.654, 2.777, 10.048], [4.959, 3.397, 7.997], [1.421, 10.395, 19.608], [9.825, 2.946, 12.996], [3.728, 3.622, 5.621], [8.817, 10.15, 6.318], [9.662, 0.844, 5.586], [1.021, 2.878, 5.456], [1.15, 9.013, 8.617], [5.337, 2.879, 12.533], [6.337, 6.43, 9.363], [2.187, 6.271, 8.109], [0.43, 4.071, 12.458], [4.182, 2.138, 11.788], [5.723, 0.973, 8.397], [9.364, 8.397, 9.976], [2.448, 9.772, 10.814], [6.803, 7.678, 8.469], [1.872, 5.429, 5.643], [10.202, 9.527, 9.101], [5.679, 7.827, 7.3], [4.233, 0.518, 12.153], [5.149, 3.364, 6.37], [10.038, 2.383, 5.976], [9.385, 9.998, 7.819], [8.171, 4.303, 7.797], [5.798, 0.552, 6.815], [4.136, 2.193, 10.159], [9.48, 3.697, 8.546], [8.848, 3.365, 5.436], [9.848, 0.496, 16.057], [4.233, 8.568, 7.105], [7.95, 8.848, 10.677], [9.093, 3.341, 10.057], [7.244, 10.468, 6.435], [8.555, 5.945, 5.665], [9.135, 7.288, 6.385], [2.736, 2.871, 12.221], [5.375, 2.349, 9.163], [8.223, 7.359, 7.744], [0.26, 7.228, 6.562], [1.817, 6.752, 6.598], [8.934, 8.699, 5.583], [9.851, 0.066, 11.811], [1.486, 1.238, 24.114], [10.448, 4.834, 20.358], [4.08, 2.988, 23.029], [8.791, 8.38, 20.106], [9.329, 6.488, 23.006], [4.174, 2.91, 20.855], [2.964, 4.737, 22.733], [7.107, 0.332, 15.167], [8.209, 4.739, 22.721], [0.744, 9.908, 14.915], [5.451, 2.992, 24.502], [7.893, 9.982, 24.539], [6.745, 1.237, 24.125], [7.775, 1.426, 17.567], [4.081, 6.49, 23.026], [8.229, 2.721, 19.118], [9.327, 9.988, 23.005], [2.638, 2.986, 24.55], [10.124, 1.56, 18.697], [5.78, 9.841, 19.066], [6.862, 4.049, 18.536], [6.746, 4.738, 24.122], [10.696, 2.988, 24.481], [1.49, 4.736, 24.116], [2.38, 10.178, 13.619], [1.76, 1.288, 15.484], [9.43, 10.079, 20.886], [5.491, 1.244, 22.544], [5.491, 8.238, 22.542], [7.894, 6.488, 24.537], [2.636, 6.488, 24.543], [4.226, 9.992, 20.971], [8.21, 8.238, 22.718], [10.738, 1.242, 22.524], [9.488, 2.964, 20.87], [3.804, 3.135, 15.919], [10.738, 8.242, 22.526], [9.643, 2.972, 14.584], [6.736, 3.116, 15.81], [6.747, 8.236, 24.121], [5.268, 3.808, 17.315], [7.894, 2.989, 24.539], [1.49, 8.239, 24.113], [4.162, 6.451, 20.886], [4.079, 9.991, 23.025], [5.45, 9.991, 24.497], [8.604, 9.19, 18.256], [2.635, 9.989, 24.546], [10.359, 10.1, 17.941], [6.939, 7.615, 19.916], [5.206, 1.231, 20.23], [9.404, 6.5, 20.84], [10.697, 6.489, 24.48], [5.45, 6.49, 24.502], [1.526, 3.293, 20.194], [6.142, 0.124, 17.338], [9.6, 4.365, 18.64], [5.13, 8.238, 20.319], [7.055, 1.714, 20.294], [3.262, 4.65, 20.271], [9.327, 2.989, 23.006], [0.56, 1.495, 20.471], [2.962, 1.24, 22.731], [10.738, 4.736, 22.528], [1.275, 9.356, 16.755], [2.965, 8.242, 22.732], [5.488, 4.743, 22.543], [9.407, 8.528, 15.272], [10.694, 9.994, 24.479], [8.209, 1.238, 22.728], [10.664, 8.162, 19.037], [8.245, 1.818, 15.66], [1.222, 3.513, 17.024], [7.815, 6.614, 14.639], [4.952, 6.251, 11.578], [10.313, 9.537, 12.931], [7.418, 8.664, 14.657], [3.433, 8.136, 18.976], [10.478, 5.7, 16.055], [3.51, 7.788, 16.457], [3.739, 8.262, 12.539], [5.38, 5.578, 16.466], [3.672, 1.373, 14.953], [6.44, 8.563, 16.389], [3.63, 4.449, 18.41], [10.247, 1.517, 12.401], [5.119, 1.733, 18.216], [1.614, 5.956, 20.055], [10.228, 6.719, 14.42], [7.853, 6.257, 17.464], [1.808, 8.244, 20.209], [5.989, 4.754, 14.074]]}, "run_times": ["melt and quench of 2 cells with the learned potential PET-MAD, 64 runs (164 atoms): 2,503 to 6,316 s each on 4 vCPUs (AMD EPYC, Intel Xeon).", "r²SCAN relaxation, 127 runs (164 atoms): 469 to 2,619 s each on 16 vCPUs (AMD EPYC, Intel Xeon).", "HSE06 single point, 4 runs (164 atoms): 750 to 1,124 s each on 16 vCPUs (AMD EPYC, Intel Xeon)."]}